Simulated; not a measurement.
{"formula": "K2LiVCl6", "space_group": "Fm-3m", "property": "refractive index and optical absorption", "method": {"name": "r²SCAN+U by independent particles, moved to HSE06's gap, without excitons, local fields, phonons or spin–orbit coupling", "program": "dft", "known_error": "We have no test on magnets, and in our tests on 54 other crystals with direct gaps over 1.2 eV, it missed the refractive index measured below the gap by 3% on average."}, "notes": ["In a magnet one shift for all transitions is crude, and those within an ion's own shell, which colour many such crystals, are missing. Its magnetic order, with its orbitals, has less symmetry than the given structure, and so adds to any difference between polarisations. Domains, or warmth, would average that part out.", "The onsets share the error of HSE06's gap. In our tests on 44 magnetic insulators of 3d metals, HSE06 missed the measured gap, mostly an edge of absorption, by 0.7 eV on average, and was usually too wide.", "The remaining notes are on the crystal's structure and ground state.", "In our tests on five chlorides and bromides, the gap in r²SCAN with a U was up to 1.5 eV too narrow.", "r²SCAN+U can choose the wrong magnetic order, or give one to a crystal that really has none."], "caution": "Some of these results are doubtful; see the notes after them.", "structure": {"cell": {"a": 9.841}, "sites": [["K", "8c", 0.25, 0.25, 0.25], ["Li", "4a", 0, 0, 0], ["V", "4b", 0.5, 0.5, 0.5], ["Cl", "24e", 0.2573, 0, 0]], "relaxed_in": "r²SCAN+U (U = 1 eV on V)", "starting_structure": "a calculated one from the Alexandria database"}, "values": {"refractive_index_at_long_wavelengths": 1.74, "electronic_permittivity": 3.04, "refractive_index_at_589_nm": 1.78, "abbe_number": 24, "onset_of_direct_absorption_at_1_per_μm_eV": 3.02, "onset_above_band_gap_eV": 0.11, "onset_of_direct_absorption_at_10_per_μm_eV": 4.07, "direct_absorption_at_589_nm_per_μm": 0, "efficiency_of_an_ideal_solar_cell_0.5_μm_thick_by_direct_absorption_percent": 1.8}, "ground_state": {"method": "r²SCAN+U", "program": "dft", "energy_above_hull_meV_per_atom": 11, "magnetic_order": "antiferromagnetic", "kind_of_order_is_decided_in_this_method": false}, "notes_on_the_results": {"notes": ["Every transition is moved up by 1.36 eV, which makes the least direct gap 2.99 eV, as in HSE06. The band gap in HSE06 is 2.91 eV, and without phonons nothing is absorbed between the two.", "The transition across r²SCAN+U's least direct gap is forbidden or nearly so: its Kane energy 2|p|²/m is under 0.01 eV. No transition at that point up to 3.0 eV higher has a mean Kane energy of 1 eV.", "Some polarisation reaches 1 per μm at 3.00 eV, but from 3.19 to 3.78 eV none does, and only at 3.89 eV do they all. In between, the strongest absorption falls back to 0.00 per μm, at 3.33 eV.", "Up to 10 eV, the mean ε₂, smoothed by 0.1 eV, has 5 peaks, of which the lowest in energy and the most prominent are 1.1 at 4.2 eV, 2.1 at 5.8 eV, 2.5 at 6.7 eV and 2.6 at 7.3 eV.", "Sunlight (AM1.5G) offers 2.4 mA/cm² above the band gap of 2.91 eV, of which a film 500 nm thick on a mirror, with no reflection at its front, absorbs 0.8 by direct transitions. With only the radiative loss of a perfect absorber with that gap, a film's efficiency would be 1.8%.", "The order of its spins splits polarisations that the given structure makes alike, so the spread of the onsets is unsure, and the birefringence may owe something to that order.", "A weaker band lies below the main absorption, and the onset at 1 per μm may be either's.", "The remaining notes are on the crystal's structure and ground state.", "The crystal lies 11 meV per atom above another structure of this formula, one built by analogy with a form of Rb₂LiVCl₆, in space group C2/m.", "The magnetic order is undecided, since the lowest states are too close to rank with confidence.", "The gap depends on the order: in r²SCAN+U and on the same k-points, another state, with a net moment of 2.0 μB per formula unit, has a gap that is 0.18 eV narrower."]}, "run_times": {"this_property": ["HSE06 single point with band energies (20 atoms, 18 k-points, bands at 4 k-points, spin-polarised): 31 s on 16 vCPUs (AMD EPYC).", "r²SCAN+U single point with independent-particle optics (20 atoms, 108 k-points, 174 bands, k·p interpolation between the k-points, spin-polarised): 2.0 min on 16 vCPUs (Intel Xeon).", "r²SCAN+U single point with independent-particle optics (20 atoms, 108 k-points, 1 k-point for the optics, 45 empty bands, spin-polarised): 16 s on 16 vCPUs (AMD EPYC).", "Together these used 45 vCPU-minutes."]}}